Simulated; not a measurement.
{"formula": "Sr8InGa2", "space_group": "C2/m", "property": "plasma frequency and Fermi velocity", "method": {"name": "r²SCAN", "program": "The DFT code and BoltzTraP2 26.3.1", "known_error": "In our tests on 28 metals, its plasma frequencies missed the measured ones by 13% in the median and were mostly too high, most of all in the magnets Fe and FeSn, at 1.7 and 2.6 times the measured."}, "notes": ["BoltzTraP2 interpolated the bands from 403 irreducible k-points. The sums over the Fermi surface are at 300 K, without spin–orbit coupling. The plasma frequency is Drude's, unscreened. All electrons are taken to have one mean free path λ, which isn't calculated. Correlations that make electrons heavier are left out.", "These are the figures of the magnetic order that is given, and can change much with that order."], "caution": "The crystal's structure or ground state is in some doubt; see the notes after the results.", "values": {"plasma_frequency_eV": 1.29, "rms_fermi_velocity_1e5_m_per_s": 2.87, "resistivity_times_mean_free_path_1e-16_ohm_m2": 91.3, "lowest_plasma_frequency_eV": 0.96, "highest_plasma_frequency_eV": 1.56, "resistivity_times_mean_free_path_along_best_axis_1e-16_ohm_m2": 64.0, "resistivity_times_mean_free_path_along_worst_axis_1e-16_ohm_m2": 161, "spin_polarisation_of_current_percent": 93}, "structure": {"cell": {"a": 20.138, "b": 5.698, "c": 8.022, "beta": 109.66}, "sites": [["Sr", "4i", 0.0983, 0, 0.4563], ["Sr", "4i", 0.1727, 0, 0.9649], ["Sr", "4i", 0.2999, 0, 0.6863], ["Sr", "4i", 0.4665, 0, 0.2108], ["In", "2a", 0, 0, 0], ["Ga", "4i", 0.3178, 0, 0.3019]], "relaxed_in": "r²SCAN", "starting_structure": "a calculated one from the Alexandria database"}, "ground_state": {"method": "r²SCAN", "program": "dft", "energy_above_hull_meV_per_atom": 14, "magnetic_order": "ferromagnetic"}, "notes_on_the_results": {"notes": ["The plasma frequency is 1.56 eV at 9° from c, 1.29 along b and 0.96 at 9° from the normal to the bc plane, with a root mean square of 1.29.", "The resistivity times λ is 64.0 × 10⁻¹⁶ Ω m² at 7° from c, 90.8 along b and 161 at 7° from the normal to the bc plane, with a harmonic mean of 91.3.", "The mean plasma frequency is 1.27 eV for the majority spin and 0.24 eV for the minority spin, which add in squares. In these sums the two spins have 0.29 and 0.01 states per eV and atom, with root-mean-square velocities of 2.87 and 3.00 × 10⁵ m/s. With one relaxation time, the current's spin polarisation is 93%, in favour of the majority spin.", "The remaining notes are on the crystal's structure and ground state.", "DFT often gives a metal weak moments that the real one lacks, so this one's may not be real."]}, "run_times": {"this_property": ["r²SCAN single point with band energies, 5 runs (11 atoms, 240 k-points, spin-polarised): from 45 s (bands at 146 k-points) to 80 s (bands at 403 k-points) on 16 vCPUs (AMD EPYC), summing to 5.2 min.", "BoltzTraP2, band interpolation and Boltzmann transport, 3 runs (11 atoms): from 3 s (12 bands, 58 irreducible k-points) to 5 s (15 bands, 403 irreducible k-points) on 4 vCPUs, summing to 11 s.", "Together these used 85 vCPU-minutes."]}}